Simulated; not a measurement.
{"formula": "Na2SrP4O12", "space_group": "P4/nbm", "property": "electronic permittivity and Born charges", "method": {"name": "HSE06 perturbation theory, with the ions held, on the structure from r²SCAN", "program": "dft", "known_error": "In our tests of HSE06 on 19 crystals without moments, the electronic permittivity was typically 2% from the measured one, and at worst 35% too low."}, "notes": ["The indices and the reflectance, at normal incidence, hold well below the gap and above the vibrations, and the polarisability is by Clausius and Mossotti's relation. A single permittivity is a mean over directions, and the single index and the reflectance follow from the mean electronic permittivity. The principal indices are listed lowest first, and the birefringence is their spread.", "Tensors have x along a and y in the plane of a and b, and a Born tensor is that of the atom at its site's listed position, with a row for each direction of the field. An element's sites are numbered in the structure's order.", "The structure's stability wasn't tested in HSE06.", "The remaining notes are on the crystal's structure and ground state.", "The gap in r²SCAN is typically 20 to 30% too narrow, by our tests."], "structure": {"origin_choice": 2, "cell": {"a": 9.846, "c": 4.996}, "sites": [["Na", "4e", 0, 0, 0], ["Sr", "2a", 0.25, 0.25, 0], ["P", "8l", 0.5374, 0.25, 0.5], ["O", "8m", 0.1402, 0.8598, 0.3686], ["O", "16n", 0.0368, 0.1879, 0.272]], "relaxed_in": "r²SCAN", "starting_structure": "a measured one from the Crystallography Open Database"}, "values": {"electronic_permittivity": 2.41, "refractive_index": 1.55, "principal_refractive_indices": [1.525, 1.566, 1.566], "birefringence": 0.041, "reflectance_below_the_gap": 0.047, "electronic_polarisability_Å3_per_formula_unit": 18.5, "electronic_permittivity_tensor": [[2.45, 0, 0], [0, 2.45, 0], [0, 0, 2.33]], "born_charges_e": [{"site": "Na", "mean": 1.16, "tensor": [[1.1, -0.06, -0.06], [-0.06, 1.1, 0.06], [-0.02, 0.02, 1.28]]}, {"site": "Sr", "mean": 2.68, "tensor": [[2.65, 0, 0], [0, 2.65, 0], [0, 0, 2.74]]}, {"site": "P", "mean": 3.43, "tensor": [[3.84, 0, 0], [0, 3.62, 0.25], [0, -0.43, 2.85]]}, {"site": "O1", "mean": -1.7, "tensor": [[-2.05, -1.02, -0.07], [-1.02, -2.05, 0.07], [0.03, -0.03, -0.99]]}, {"site": "O2", "mean": -1.49, "tensor": [[-1.6, 0.19, 0.57], [0.12, -1.29, -0.22], [0.44, -0.28, -1.59]]}]}, "ground_state": {"method": "r²SCAN", "program": "dft", "energy_above_hull_meV_per_atom": 0, "magnetic_order": "none"}, "run_times": {"this_property": ["HSE06 single point (38 atoms, 8 k-points): 19 s on 16 vCPUs (AMD EPYC).", "HSE06 DFPT permittivity and Born charges with their ground state (38 atoms, 8 k-points, further k-points of its own for the field's response): 1.9 min on 16 vCPUs (AMD EPYC).", "Together these used 36 vCPU-minutes."]}}